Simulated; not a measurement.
{"material": "β-Al₀.₇₅Ga₁.₂₅O₃/β-Al₁.₅In₀.₂₅Ga₀.₂₅O₃ on β-Ga₂O₃(−201)", "family": "junctions of β-Ga₂O₃'s alloys", "design": {"substrate": "beta-Ga2O3", "face": "-201", "first": "beta-Al0.75Ga1.25O3", "second": "beta-Al1.5In0.25Ga0.25O3"}, "junction": "β-Al₀.₇₅Ga₁.₂₅O₃/β-Al₁.₅In₀.₂₅Ga₀.₂₅O₃ on β-Ga₂O₃(−201)", "structure": "β-gallia", "substrate": "β-Ga₂O₃", "face": "(−201)", "method": {"program": "dft", "version": "0.2.0 for most permittivities and relaxations of superlattices", "settings": "PAW at 520 eV. Each layer is relaxed in r²SCAN as a strained bulk crystal. Its band edges are those of a dielectric-dependent hybrid, which is PBE0 with its share of exact exchange set once to the inverse of the layer's electronic permittivity in r²SCAN. r²SCAN adds the shifts from a finer k-mesh and from spin–orbit coupling. The potentials at the atoms of an r²SCAN superlattice line up the two layers, whose middles are held while the interfaces relax, and the barriers are the mean of its two interfaces'."}, "check_against_measurements": {"summary": "The barrier for electrons was compared with 10 measured junctions of β-(Al,Ga)₂O₃ on β-Ga₂O₃ (Bhuiyan et al., 2020, 2021 and 2023; Wakabayashi et al., 2018), each a valence offset from photoemission plus measured gaps, with up to 52% Al, which was rounded to eighths. Its mean error was 0.07 eV in a value and 0.12 eV in a change between two junctions, but nine of the ten come from one laboratory and are uncertain by 0.15 to 0.2 eV, and four are on (100), which isn't offered here since its calculated value depends by up to 0.2 eV on where the alloy's cell is cut. The barrier for holes, on which the type of alignment rests, failed its check, and the face's effect, alloys with In or more Al, other substrates and the gaps are unchecked.", "properties": {"barrier for electrons": {"bar": "met", "least_change_taken_as_resolved": "0.2 eV"}}, "failed": {"barrier for holes": "an error in a change of 0.133 eV, against a bar of 0.06 and 0.125 for predicting no change"}}, "warnings": "An alloy is one small ordered cell, the interfaces are undoped, and the atoms don't vibrate. Whether a layer could be grown, or would relax its strain, separate or take another structure, is untested.", "definitions": "The barrier for electrons is the second layer's conduction edge less the first's, and that for holes is the first's valence edge less the second's. Of the four methods, the last is the result, and the only one that the check against measurements speaks of. The substrate only sets the lattice in the plane. Strain is positive under tension, against a lattice that in an alloy is interpolated linearly between calculated ones.", "barriers_from_the_first_layer_into_the_second_eV": {"r²SCAN": {"electrons": 0.429, "holes": -0.107}, "HSE06": {"electrons": 0.366, "holes": -0.086}, "dielectric-dependent hybrid": {"electrons": 0.444, "holes": 0.078}, "that hybrid with spin–orbit coupling": {"electrons": 0.444, "holes": 0.078}}, "calculated_alignment": "between straddling and staggered, as one barrier is under 0.1 eV", "layers": [{"material": "β-Al₀.₇₅Ga₁.₂₅O₃", "is_an_ordered_model_of_an_alloy": true, "strains_along_the_cell_vectors_in_the_plane_percent": [1.42, 1.6], "principal_strains_in_the_plane_percent": [1.42, 1.6], "strain_along_the_growth_percent": -1.12, "mean_bonds_A": {"Al–O": 1.952, "Ga–O": 2.003, "Ga–O in tetrahedra": 1.851}, "electronic_permittivity_r2scan": 3.48, "share_of_exact_exchange": 0.288, "orbitals_of_the_edges_r2scan": {"valence": {"O 2p": 0.984, "Ga 3d": 0.01}, "conduction": {"O 2s": 0.306, "O 2p": 0.051, "Al 3s": 0.138, "Ga 4s": 0.497, "Ga 4p": 0.007}}, "gap_eV": {"r²SCAN": 3.48, "HSE06": 4.606, "dielectric-dependent hybrid": 5.731, "that hybrid with spin–orbit coupling": 5.731}, "structure_before_relaxing_A": {"symbols": ["O", "O", "O", "O", "O", "O", "O", "O", "O", "O", "O", "O", "Al", "Al", "Al", "Ga", "Ga", "Ga", "Ga", "Ga"], "cell": [[14.736743, 0.0, 0.0], [0.0, 3.039, 0.0], [3.354943, 0.0, 4.591424]], "positions": [[3.277479, 0.0, 0.996339], [10.645851, 1.5195, 0.996339], [13.043268, 0.0, 1.010113], [5.674897, 1.5195, 1.010113], [8.198485, 0.0, 1.216727], [15.566856, 1.5195, 1.216727], [9.893202, 0.0, 3.374697], [2.52483, 1.5195, 3.374697], [5.048419, 0.0, 3.581311], [12.41679, 1.5195, 3.581311], [14.814208, 0.0, 3.595085], [7.445836, 1.5195, 3.595085], [5.030622, 0.0, 0.027549], [12.398994, 1.5195, 0.027549], [13.061064, 0.0, 4.563876], [5.692693, 1.5195, 4.563876], [14.70209, 0.0, 1.767698], [7.333718, 1.5195, 1.767698], [3.389597, 0.0, 2.823726], [10.757969, 1.5195, 2.823726]]}, "structure_after_relaxing_A": {"symbols": ["O", "O", "O", "O", "O", "O", "O", "O", "O", "O", "O", "O", "Al", "Al", "Al", "Ga", "Ga", "Ga", "Ga", "Ga"], "cell": [[14.736743, 0.0, 0.0], [0.0, 3.039, 0.0], [3.445136, 0.0, 4.581232]], "positions": [[3.366894, 0.0, 0.989491], [10.685802, 1.5195, 0.977762], [13.026165, -0.0, 0.95332], [5.727219, 1.5195, 0.944212], [8.285823, -0.0, 1.168453], [15.57376, 1.5195, 1.206812], [9.942238, 0.0, 3.404323], [2.515341, 1.5195, 3.410379], [5.099283, 0.0, 3.573707], [12.503908, 1.5195, 3.625281], [14.843493, 0.0, 3.618085], [7.559053, 1.5195, 3.590447], [5.052019, 0.0, 0.01432], [12.354915, 1.5195, 0.018298], [13.170861, 0.0, 4.571819], [5.798531, 1.5195, 4.563366], [14.681985, -0.0, 1.752213], [7.394393, 1.5195, 1.723624], [3.406225, 0.0, 2.856964], [10.83089, 1.5195, 2.849446]]}}, {"material": "β-Al₁.₅In₀.₂₅Ga₀.₂₅O₃", "is_an_ordered_model_of_an_alloy": true, "strains_along_the_cell_vectors_in_the_plane_percent": [1.06, 1.67], "principal_strains_in_the_plane_percent": [1.06, 1.67], "strain_along_the_growth_percent": -0.96, "mean_bonds_A": {"In–O": 2.138, "Al–O": 1.962, "Al–O in tetrahedra": 1.785, "Ga–O in tetrahedra": 1.833}, "electronic_permittivity_r2scan": 3.22, "share_of_exact_exchange": 0.311, "orbitals_of_the_edges_r2scan": {"valence": {"O 2p": 0.978, "Al 3p": 0.014}, "conduction": {"O 2s": 0.277, "O 2p": 0.114, "In 5s": 0.217, "Al 3s": 0.205, "Al 3p": 0.02, "Ga 4s": 0.161}}, "gap_eV": {"r²SCAN": 3.802, "HSE06": 4.886, "dielectric-dependent hybrid": 6.253, "that hybrid with spin–orbit coupling": 6.254}, "structure_before_relaxing_A": {"symbols": ["O", "O", "O", "O", "O", "O", "O", "O", "O", "O", "O", "O", "In", "Al", "Al", "Al", "Al", "Ga", "Al", "Al"], "cell": [[14.736743, 0.0, 0.0], [0.0, 3.039, 0.0], [3.350429, 0.0, 4.577417]], "positions": [[3.2765, 0.0, 0.9933], [10.644872, 1.5195, 0.9933], [13.042275, 0.0, 1.007032], [5.673904, 1.5195, 1.007032], [8.197289, 0.0, 1.213016], [15.56566, 1.5195, 1.213016], [9.889884, 0.0, 3.364402], [2.521513, 1.5195, 3.364402], [5.044898, 0.0, 3.570385], [12.413269, 1.5195, 3.570385], [14.810673, 0.0, 3.584118], [7.442301, 1.5195, 3.584118], [5.030595, 0.0, 0.027465], [12.398967, 1.5195, 0.027465], [13.056577, 0.0, 4.549953], [5.688206, 1.5195, 4.549953], [14.700352, 0.0, 1.762306], [7.33198, 1.5195, 1.762306], [3.386821, 0.0, 2.815112], [10.755193, 1.5195, 2.815112]]}, "structure_after_relaxing_A": {"symbols": ["O", "O", "O", "O", "O", "O", "O", "O", "O", "O", "O", "O", "In", "Al", "Al", "Al", "Al", "Ga", "Al", "Al"], "cell": [[14.736743, 0.0, 0.0], [0.0, 3.039, 0.0], [3.440935, 0.0, 4.570713]], "positions": [[3.084314, -0.0, 1.064401], [10.788732, 1.5195, 0.976415], [13.104851, 0.0, 0.944499], [5.784194, 1.5195, 1.119047], [8.404856, 0.0, 1.213363], [15.464205, 1.5195, 1.242349], [10.227265, 0.0, 3.27485], [2.532808, 1.5195, 3.361955], [4.88641, -0.0, 3.668594], [12.555547, 1.5195, 3.623515], [14.881573, 0.0, 3.546392], [7.290016, 1.5195, 3.538055], [5.007971, -0.0, -0.038452], [12.420616, 1.5195, -0.009741], [13.264248, 0.0, 4.544385], [5.58575, 1.5195, 4.584076], [14.69532, -0.0, 1.741834], [7.486355, 1.5195, 1.688648], [3.307536, -0.0, 2.854446], [11.004213, 1.5195, 2.7685]]}}], "superlattice": {"thicknesses_A": {"β-Al₀.₇₅Ga₁.₂₅O₃": 13.7, "β-Al₁.₅In₀.₂₅Ga₀.₂₅O₃": 13.7}, "atoms_held": [1, 4, 7, 10, 13, 16, 19, 22, 25, 28, 31, 34, 37, 40, 43, 46, 49, 52, 55, 58, 61, 64, 67, 70, 73, 76, 79, 82, 85, 88, 91, 94, 97, 100, 103, 106, 109, 112, 115, 118], "structure_before_relaxing_A": {"symbols": ["O", "O", "O", "O", "O", "O", "O", "O", "O", "O", "O", "O", "O", "O", "O", "O", "O", "O", "O", "O", "O", "O", "O", "O", "O", "O", "O", "O", "O", "O", "O", "O", "O", "O", "O", "O", "Al", "Al", "Al", "Al", "Al", "Al", "Al", "Al", "Al", "Ga", "Ga", "Ga", "Ga", "Ga", "Ga", "Ga", "Ga", "Ga", "Ga", "Ga", "Ga", "Ga", "Ga", "Ga", "O", "O", "O", "O", "O", "O", "O", "O", "O", "O", "O", "O", "O", "O", "O", "O", "O", "O", "O", "O", "O", "O", "O", "O", "O", "O", "O", "O", "O", "O", "O", "O", "O", "O", "O", "O", "In", "In", "In", "Al", "Al", "Al", "Al", "Al", "Al", "Al", "Al", "Al", "Al", "Al", "Al", "Ga", "Ga", "Ga", "Al", "Al", "Al", "Al", "Al", "Al"], "cell": [[14.736743, 0.0, 0.0], [0.0, 3.039, 0.0], [5.92147, 0.0, 27.455835]], "positions": [[3.366894, 0.0, 0.989491], [6.81203, 0.0, 5.570723], [10.257166, 0.0, 10.151955], [10.685802, 1.5195, 0.977762], [14.130938, 1.5195, 5.558994], [2.839331, 1.5195, 10.140226], [13.026165, 0.0, 0.95332], [1.734558, 0.0, 5.534552], [5.179694, 0.0, 10.115784], [5.727219, 1.5195, 0.944212], [9.172355, 1.5195, 5.525444], [12.617491, 1.5195, 10.106676], [8.285823, 0.0, 1.168453], [11.730959, 0.0, 5.749685], [15.176095, 0.0, 10.330917], [0.837017, 1.5195, 1.206812], [4.282153, 1.5195, 5.788044], [7.727289, 1.5195, 10.369276], [9.942238, 0.0, 3.404323], [13.387374, 0.0, 7.985555], [16.83251, 0.0, 12.566787], [2.515341, 1.5195, 3.410379], [5.960477, 1.5195, 7.991611], [9.405613, 1.5195, 12.572843], [5.099283, 0.0, 3.573707], [8.544419, 0.0, 8.154939], [11.989555, 0.0, 12.736171], [12.503908, 1.5195, 3.625281], [15.949044, 1.5195, 8.206513], [4.657437, 1.5195, 12.787745], [14.843493, 0.0, 3.618085], [3.551886, 0.0, 8.199317], [6.997022, 0.0, 12.780549], [7.559053, 1.5195, 3.590447], [11.004189, 1.5195, 8.171679], [14.449325, 1.5195, 12.752911], [5.052019, 0.0, 0.01432], [8.497155, 0.0, 4.595552], [11.942291, 0.0, 9.176784], [12.354915, 1.5195, 0.018298], [1.063308, 1.5195, 4.59953], [4.508444, 1.5195, 9.180762], [13.170861, 0.0, 4.571819], [16.615997, 0.0, 9.153051], [5.32439, 0.0, 13.734283], [5.798531, 1.5195, 4.563366], [9.243667, 1.5195, 9.144598], [12.688803, 1.5195, 13.72583], [14.681985, 0.0, 1.752213], [3.390378, 0.0, 6.333445], [6.835514, 0.0, 10.914677], [7.394393, 1.5195, 1.723624], [10.839529, 1.5195, 6.304856], [14.284665, 1.5195, 10.886088], [3.406225, 0.0, 2.856964], [6.851361, 0.0, 7.438196], [10.296497, 0.0, 12.019428], [10.83089, 1.5195, 2.849446], [14.276026, 1.5195, 7.430678], [2.984419, 1.5195, 12.01191], [13.419722, 0.0, 14.808097], [16.860657, 0.0, 19.37881], [5.564849, 0.0, 23.949523], [6.387397, 1.5195, 14.720111], [9.828332, 1.5195, 19.290824], [13.269267, 1.5195, 23.861537], [8.703516, 0.0, 14.688195], [12.144451, 0.0, 19.258908], [15.585386, 0.0, 23.829621], [16.119602, 1.5195, 14.862743], [4.823794, 1.5195, 19.433456], [8.264729, 1.5195, 24.004169], [4.003521, 0.0, 14.957059], [7.444456, 0.0, 19.527772], [10.885391, 0.0, 24.098485], [11.06287, 1.5195, 14.986045], [14.503805, 1.5195, 19.556758], [17.94474, 1.5195, 24.127471], [5.82593, 0.0, 17.018546], [9.266865, 0.0, 21.589259], [12.7078, 0.0, 26.159972], [12.868216, 1.5195, 17.105651], [16.309151, 1.5195, 21.676364], [19.750086, 1.5195, 26.247077], [15.221818, 0.0, 17.41229], [18.662753, 0.0, 21.983003], [7.366945, 0.0, 26.553716], [8.154212, 1.5195, 17.367211], [11.595147, 1.5195, 21.937924], [15.036082, 1.5195, 26.508637], [10.480238, 0.0, 17.290088], [13.921173, 0.0, 21.860801], [17.362108, 0.0, 26.431514], [17.625424, 1.5195, 17.281751], [6.329616, 1.5195, 21.852464], [9.770551, 1.5195, 26.423177], [15.343379, 0.0, 13.705244], [4.047571, 0.0, 18.275957], [7.488506, 0.0, 22.84667], [8.019281, 1.5195, 13.733955], [11.460216, 1.5195, 18.304668], [14.901151, 1.5195, 22.875381], [8.862913, 0.0, 18.288081], [12.303848, 0.0, 22.858794], [15.744783, 0.0, 27.429507], [15.921158, 1.5195, 18.327772], [19.362093, 1.5195, 22.898485], [2.144815, 1.5195, 0.013363], [10.293985, 0.0, 15.48553], [13.73492, 0.0, 20.056243], [17.175855, 0.0, 24.626956], [17.821763, 1.5195, 15.432344], [6.525955, 1.5195, 20.003057], [9.96689, 1.5195, 24.57377], [13.642944, 0.0, 16.598142], [17.083879, 0.0, 21.168855], [5.788071, 0.0, 25.739568], [6.602878, 1.5195, 16.512196], [10.043813, 1.5195, 21.082909], [13.484748, 1.5195, 25.653622]]}, "structure_after_relaxing_A": {"symbols": ["O", "O", "O", "O", "O", "O", "O", "O", "O", "O", "O", "O", "O", "O", "O", "O", "O", "O", "O", "O", "O", "O", "O", "O", "O", "O", "O", "O", "O", "O", "O", "O", "O", "O", "O", "O", "Al", "Al", "Al", "Al", "Al", "Al", "Al", "Al", "Al", "Ga", "Ga", "Ga", "Ga", "Ga", "Ga", "Ga", "Ga", "Ga", "Ga", "Ga", "Ga", "Ga", "Ga", "Ga", "O", "O", "O", "O", "O", "O", "O", "O", "O", "O", "O", "O", "O", "O", "O", "O", "O", "O", "O", "O", "O", "O", "O", "O", "O", "O", "O", "O", "O", "O", "O", "O", "O", "O", "O", "O", "In", "In", "In", "Al", "Al", "Al", "Al", "Al", "Al", "Al", "Al", "Al", "Al", "Al", "Al", "Ga", "Ga", "Ga", "Al", "Al", "Al", "Al", "Al", "Al"], "cell": [[14.736743, 0.0, 0.0], [0.0, 3.039, 0.0], [5.92147, 0.0, 27.455835]], "positions": [[3.304633, -0.0, 0.939899], [6.81203, 0.0, 5.570723], [10.243637, -0.0, 10.137136], [10.686694, 1.5195, 0.939022], [14.130938, 1.5195, 5.558994], [2.853546, 1.5195, 10.097566], [13.042256, -0.0, 0.918775], [1.734558, 0.0, 5.534552], [5.164337, 0.0, 10.140108], [5.726318, 1.5195, 0.929476], [9.172355, 1.5195, 5.525444], [12.578735, 1.5195, 10.079846], [8.29119, 0.0, 1.170431], [11.730959, 0.0, 5.749685], [15.183133, 0.0, 10.351357], [0.88856, 1.5195, 1.191153], [4.282153, 1.5195, 5.788044], [7.711583, 1.5195, 10.358414], [9.942065, -0.0, 3.394726], [13.387374, 0.0, 7.985555], [17.083586, 0.0, 12.484578], [2.517953, 1.5195, 3.411641], [5.960477, 1.5195, 7.991611], [9.387074, 1.5195, 12.541205], [5.080078, -0.0, 3.555813], [8.544419, 0.0, 8.154939], [11.888899, -0.0, 12.801345], [12.490556, 1.5195, 3.61766], [15.949044, 1.5195, 8.206513], [4.800431, 1.5195, 12.823186], [14.839281, -0.0, 3.601415], [3.551886, 0.0, 8.199317], [7.068933, 0.0, 12.794243], [7.552033, 1.5195, 3.587328], [11.004189, 1.5195, 8.171679], [14.232073, 1.5195, 12.669168], [5.036082, -0.0, 0.009574], [8.497155, 0.0, 4.595552], [11.917015, -0.0, 9.146165], [12.361485, 1.5195, -0.022113], [1.063308, 1.5195, 4.59953], [4.507427, 1.5195, 9.149532], [13.1647, -0.0, 4.549301], [16.615997, 0.0, 9.153051], [5.445962, 0.0, 13.775593], [5.785502, 1.5195, 4.541447], [9.243667, 1.5195, 9.144598], [12.533531, 1.5195, 13.809978], [14.712652, 0.0, 1.717385], [3.390378, 0.0, 6.333445], [6.83663, 0.0, 10.932798], [7.39859, 1.5195, 1.715122], [10.839529, 1.5195, 6.304856], [14.240235, 1.5195, 10.815478], [3.383647, -0.0, 2.81063], [6.851361, 0.0, 7.438196], [10.259432, -0.0, 11.9973], [10.823382, 1.5195, 2.815043], [14.276026, 1.5195, 7.430678], [3.201669, 1.5195, 11.927113], [13.478319, 0.0, 14.857502], [16.860657, 0.0, 19.37881], [5.579467, 0.0, 23.964184], [6.388595, 1.5195, 14.763464], [9.828332, 1.5195, 19.290824], [13.249091, 1.5195, 23.906009], [8.690272, 0.0, 14.725305], [12.144451, 0.0, 19.258908], [15.596336, -0.0, 23.813005], [16.105475, 1.5195, 14.878504], [4.823794, 1.5195, 19.433456], [8.30602, 1.5195, 24.036376], [3.997341, 0.0, 14.964382], [7.444456, 0.0, 19.527772], [10.876946, -0.0, 24.060064], [11.016739, 1.5195, 15.017045], [14.503805, 1.5195, 19.556758], [17.95582, 1.5195, 24.136955], [5.83144, 0.0, 17.038763], [9.266865, 0.0, 21.589259], [12.464886, -0.0, 26.244152], [12.871516, 1.5195, 17.112101], [16.309151, 1.5195, 21.676364], [19.77406, 1.5195, 26.278672], [15.23896, 0.0, 17.433314], [18.662753, 0.0, 21.983003], [7.467398, 0.0, 26.502569], [8.169805, 1.5195, 17.375794], [11.595147, 1.5195, 21.937924], [14.89691, 1.5195, 26.485602], [10.486093, 0.0, 17.311157], [13.921173, 0.0, 21.860801], [17.296039, -0.0, 26.423315], [17.62884, 1.5195, 17.285983], [6.329616, 1.5195, 21.852464], [9.991381, 1.5195, 26.493274], [15.352502, 0.0, 13.696952], [4.047571, 0.0, 18.275957], [7.510288, 0.0, 22.878034], [8.018752, 1.5195, 13.776813], [11.460216, 1.5195, 18.304668], [14.899601, 1.5195, 22.903038], [8.869732, 0.0, 18.31348], [12.303848, 0.0, 22.858794], [15.625546, -0.0, 27.400268], [15.934281, 1.5195, 18.348795], [19.362093, 1.5195, 22.898485], [2.300743, 1.5195, -0.064508], [10.265247, 0.0, 15.526747], [13.73492, 0.0, 20.056243], [17.173183, -0.0, 24.617028], [17.806719, 1.5195, 15.437603], [6.525955, 1.5195, 20.003057], [10.017873, 1.5195, 24.629705], [13.665026, 0.0, 16.644261], [17.083879, 0.0, 21.168855], [5.829064, 0.0, 25.757756], [6.610177, 1.5195, 16.549598], [10.043813, 1.5195, 21.082909], [13.289212, 1.5195, 25.72638]]}}, "run_times": ["r²SCAN relaxation of a strained layer in the DFT code (20 atoms): 46 s on 16 vCPUs (Intel Xeon).", "r²SCAN bands and permittivity of a strained layer in the DFT code (20 atoms): 166 s on 16 vCPUs (AMD EPYC).", "r²SCAN, HSE06, dielectric-dependent hybrid and spin–orbit levels of a strained layer in the DFT code (20 atoms): 38 s on 16 vCPUs (AMD EPYC).", "r²SCAN relaxation of a strained layer in the DFT code (20 atoms): 40 s on 16 vCPUs (AMD EPYC).", "r²SCAN bands and permittivity of a strained layer in the DFT code (20 atoms): 42 s on 16 vCPUs (AMD EPYC).", "r²SCAN, HSE06, dielectric-dependent hybrid and spin–orbit levels of a strained layer in the DFT code (20 atoms): 83 s on 16 vCPUs (AMD EPYC).", "r²SCAN relaxation of the superlattice (120 atoms): 49 s on 16 vCPUs (AMD EPYC)."]}